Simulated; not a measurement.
{"formula": "YPO4", "space_group": "I4_1/amd", "property": "the gap, split-off energies, and Rashba and valley splittings of an insulator", "method": {"name": "a study of the band edges with spin–orbit coupling, starting from the crystal as relaxed in r²SCAN", "program": "dft", "settings": {"functional": "r2SCAN"}, "run_in": "r²SCAN with spin–orbit coupling", "as_run": ["The DFT code calculated the crystal again in r²SCAN with spin–orbit coupling, self-consistently and with no atom moved."], "in_general": "The DFT code finds the band edges self-consistently with spin–orbit coupling, on the ground state's structure. A Rashba or other linear coefficient is half the slope at which the spins' branches part, from where time reversal joins them. In r²SCAN, split-off energies lie typically 5% under the measurements in Carrier and Wei (arXiv:cond-mat/0403409). One giant Rashba splitting matches Sakano's photoemission (arXiv:1205.3005). The gaps are too narrow. The DFT code gives the levels and spins. Our own scripts take their differences and slopes, and take the crystal field out of a split-off energy by Hopfield's model."}, "notes": ["The DFT code calculated the crystal again in r²SCAN with spin–orbit coupling, self-consistently and with no atom moved.", "The crystal has an inversion, which with time reversal keeps every level twofold, so no band's spins are split."], "values": {"band_gap_with_spin–orbit_coupling_in_r²SCAN_in_eV": 6.59, "split-off_energy_of_the_valence_edge_in_r²SCAN_in_eV": null, "spin_splitting_at_the_valence_edge_in_r²SCAN_in_meV": 0, "linear_coefficient_of_the_valence_edge's_spin_splitting_in_r²SCAN_in_eV_Å": 0, "share_of_Rashba's_pattern_in_the_valence_edge's_spins_in_r²SCAN_in_%": 0, "share_of_the_valence_edge's_spins_on_one_axis_in_r²SCAN_in_%": null, "overall_share_of_the_valence_edge's_spins_on_one_axis_in_r²SCAN_in_%": null, "split-off_energy_of_the_conduction_edge_in_r²SCAN_in_eV": null, "spin_splitting_at_the_conduction_edge_in_r²SCAN_in_meV": 0, "linear_coefficient_of_the_conduction_edge's_spin_splitting_in_r²SCAN_in_eV_Å": 0, "share_of_Rashba's_pattern_in_the_conduction_edge's_spins_in_r²SCAN_in_%": 0, "share_of_the_conduction_edge's_spins_on_one_axis_in_r²SCAN_in_%": null, "overall_share_of_the_conduction_edge's_spins_on_one_axis_in_r²SCAN_in_%": null, "valley_splitting_of_the_valence_edge_in_r²SCAN_in_meV": 0}, "structure": {"origin_choice": 2, "cell": {"a": 6.904, "c": 6.026}, "sites": [["Y", "4a", 0, 0.75, 0.125], ["P", "4b", 0, 0.25, 0.375], ["O", "16h", 0, 0.0754, 0.2157]], "relaxed_in": "r²SCAN", "starting_structure": "a measured one from the Crystallography Open Database"}, "notes_on_the_results": {"notes": ["Band gap with the coupling: 6.59 eV, indirect, from Γ to a point near k = (0.33, 0.33, 0), against 6.59 eV without it. Here k is in the reciprocal axes of the conventional cell.", "Without the coupling, neither edge is a threefold level that lies clear of the other bands, so no split-off energy is given."]}, "run_times": {"this_calculation": ["r²SCAN+SOC single point with band energies (12 atoms, 4×4×4 k-mesh, with a search for the band edges over many further k-points): 9 s on 16 vCPUs (Intel Xeon)."]}}